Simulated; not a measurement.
{"formula": "Lu2Si2O7", "space_group": "P4_32_12", "property": "orbital make-up of the electronic states", "method": {"name": "r²SCAN, with Löwdin's projections of the states", "program": "our DFT code", "known_error": "In our tests on 61 crystals, our DFT code and VASP agreed within 0.05 eV on a centre and 1 point on a share nine times in ten, but another choice of orbitals often changes a share by 10 to 60% of itself, and typically moves a centre by 0.1 eV, or by 0.3 for an early metal's d and 0.7 for a metal's p."}, "notes": ["Our DFT code projects the states on free atoms' orbitals, made orthogonal by Löwdin's method, and our own script averages over energy, so counts and shares are approximate.", "A shell's centre is the mean energy of the middle 80% of its filled states, over all its element's atoms, and its marks are the means around their 10% and 90% points. Its count includes its share of the bonds, so a formally empty shell has one too.", "What a shell has below the lowest energy that is counted, as in the 2s bands of N, O and F, is left out, so its count can be short.", "Energies are from the valence-band top, and states are counted down to −12 eV. A shell may have gaps between its marks, so its centre is a mean and needn't be a level. Weight in a distant band can pull a mark far out, and the centre too.", "The shares of the highest filled and the lowest empty state are means over any states that are degenerate with them. Those within 0.3 eV can differ, since a flatter band nearby can outweigh that state.", "The d shell of Lu is wide enough to take in part of the neighbours' states, so its weight in the filled states can be too high.", "r²SCAN puts Lu's filled 4f levels too high, so their centre is too shallow, and their share of the highest filled states can be too high.", "These states are calculated without spin–orbit coupling, which would split Lu 4f.", "The remaining notes are on the crystal's structure and ground state.", "A real form can lie above another if it is made at high pressure or temperature. DFT can also misrank two forms, as r²SCAN puts rutile above anatase, and hcp Co above bcc.", "The gap in r²SCAN is typically 20 to 30% too narrow, by our tests."], "caution": "Some of these results are doubtful; see the notes after them.", "values": {"filled_shells": {"Lu 5d": {"electrons_per_atom": 1.2, "centre_eV": -2.87, "lower_mark_eV": -5.0, "upper_mark_eV": -0.8}, "Lu 4f": {"electrons_per_atom": 14.0, "centre_eV": -1.38, "lower_mark_eV": -1.8, "upper_mark_eV": -0.9}, "Si 3p": {"electrons_per_atom": 0.9, "centre_eV": -4.02, "lower_mark_eV": -5.7, "upper_mark_eV": -1.9}, "O 2p": {"electrons_per_atom": 5.1, "centre_eV": -2.35, "lower_mark_eV": -5.1, "upper_mark_eV": -0.3}}, "shares_within_0.3_eV_of_the_valence_band_top_percent": {"O 2p": 84, "Lu 4f": 12, "Lu 5d": 2, "Si 3p": 1, "the rest": 2}, "shares_within_0.3_eV_of_the_conduction_band_bottom_percent": {"Lu 5d": 25, "O 2p": 5, "Si 3p": 2, "the rest": 68}, "shares_of_the_highest_filled_state_percent": {"O 2p": 87, "Lu 4f": 11, "Lu 5d": 1, "the rest": 2}, "shares_of_the_lowest_empty_state_percent": {"Lu 5d": 11, "O 2p": 2, "Si 3p": 1, "the rest": 87}}, "structure": {"cell": {"a": 6.556, "c": 11.953}, "sites": [["Lu", "8b", 0.1247, 0.3523, 0.3841], ["Si", "8b", 0.0987, 0.1528, 0.8721], ["O", "4a", 0.185, 0.185, 0], ["O", "8b", 0.0286, 0.0684, 0.6248], ["O", "8b", 0.0535, 0.6649, 0.3238], ["O", "8b", 0.1385, 0.3058, 0.2017]], "relaxed_in": "r²SCAN", "starting_structure": "a measured one from the Crystallography Open Database"}, "ground_state": {"method": "r²SCAN", "program": "our DFT code", "energy_above_hull_meV_per_atom": 9, "magnetic_order": "none"}, "notes_on_the_results": {"notes": ["The rest of the states lies in shells that aren't named, such as most elements' outer s, or in no orbital, as between the atoms. At the conduction-band bottom it is so large that the named shells are a poor description. Most metals' empty p shells aren't projected on, so their neighbours' counts and shares take in part of that weight.", "The remaining notes are on the crystal's structure and ground state.", "The crystal lies 9 meV per atom above another structure of this formula, a measured one (COD 8100597) in space group C2/m."]}, "run_times": {"this_property": ["Our DFT code, r²SCAN single point with density of states (44 atoms, 48 k-points, 405-point k-mesh for the density of states): 1.7 min on 16 vCPUs (AMD EPYC)."]}}